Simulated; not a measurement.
{"material": "amorphous SiO₂/largely crystalline HfO₂ with an oxide layer of 75% Sr and 25% Ca", "family": "dipole layers between amorphous silica and largely crystalline hafnia", "design": {"dopant": "Sr", "codopant": "Ca", "share": 25}, "added_cations_1e14_per_cm2": {"Ca": 1.81, "Sr": 5.44}, "method": "Learned potentials made this structure. NEP89 quenched the two films, and PET-MAD relaxed them, and then, with every mass set to 25 u, melted the middle of the stack at 5000 K, held it at 3200 K for 4.5 ps, cooled it to 1400 K in 9 ps and then to 100 K, and relaxed it. r²SCAN at 500 eV (PAW, Γ point, dipole correction) then relaxed it for up to 12 steps, towards 0.12 eV/Å. Atoms tagged 0 stayed where the potentials put them, and those tagged 2 moved as one body. The undoped stacks' and crystalline oxides' values were calculated beforehand in the DFT code, with the same PAW files. A threshold shift is the vacuum step of a blank, which is the same stack with a layer of HfO₂, less this stack's.", "check_against_measurements": "This method missed its check: for six elements, differences between mean shifts were 0.32 V off, where 0.25 was allowed and predicting no change gives 0.44. That supports a large change's direction, and not its size. The other quantities are unchecked. No measured shift was compared for Ca. Measured with Sr alone, in other stacks: the most negative of five caps of unknown dose (Kirsch et al., Applied Physics Letters, 2008), whose shifts were 0.25 to 0.6 V in size (Sivasubramani et al., VLSI Symposium 2007).", "limits": "There is no silicon channel, gate metal or fixed charge, and the layer was put at the interface by hand. The potentials have no explicit long-range electrostatics. PET-MAD's energies favour large dipoles more than r²SCAN's do, so it probably exaggerates differences between layers. The slab's free faces can set its gap. The melt's height is fixed by an assumed volume for each oxide, which the added thickness mostly repeats.", "note": "This is one small glass. Its step scatters from glass to glass by 0.6 to 1.2 V, depending on the layer, so only the mean of many is a prediction. A state's shares are as the DFT code divides it among the atoms, and another division would give other shares.", "zero_of_the_shifts": "The blank only adds HfO₂ to HfO₂, which should shift nothing, yet its vacuum step lies 0.26 ± 0.05 V from that of the stack with no layer, for an unknown cause. So the zero of these shifts is unsure by about that much, and those from the blank were mostly more negative than the measured ones.", "threshold_shift_of_all_cells_V": {"mean": -1.085, "standard_error": 0.088, "cells": 127, "mean_from_the_stack_with_no_layer": -0.816}, "r2SCAN": {"vacuum_step_hafnia_less_silica_eV": 0.771, "slab_gap_eV": 3.283, "highest_filled_state_shares": {"Si": 0.0, "O": 0.94, "Hf": 0.05, "Sr": 0.0, "Ca": 0.01}, "lowest_empty_state_shares": {"Si": 0.21, "O": 0.69, "Hf": 0.0, "Sr": 0.1, "Ca": 0.0}, "threshold_shift_V": -2.853, "largest_force_left_eV_per_angstrom": 0.034, "dopants": {"Ca": {"effective_coordination_number": 5.66, "oxygen_bond_angstrom": 2.342, "share_of_its_oxygens_on_Si": 0.45, "share_of_its_oxygens_on_Hf": 0.73}, "Sr": {"effective_coordination_number": 4.93, "oxygen_bond_angstrom": 2.501, "share_of_its_oxygens_on_Si": 0.52, "share_of_its_oxygens_on_Hf": 0.62}}, "Si_O_Si_bridges": 43, "oxygens_on_one_Si": 11, "O_O_bonds": 0}, "structure_from_the_learned_potentials": {"cell_angstrom": [10.5, 10.5, 29.0], "elements": "Si Si Si O O Si O Si O O O O O Si O Si O Si O O O Si O O Si O O O O O Si Si Si O Si Si O Si O O O O Si O Si O O O O O Si Si O O O Si Si O O O Si O O Si O O O O O O O O Hf O O O Hf O O O O O O O O O O O Hf Hf O O O O Hf O Hf Hf Hf Hf Hf O O O O Hf O Hf O Hf Hf O O O O Hf O O Hf O Hf Hf Hf O O Hf Hf O Hf Hf O O O O Hf O O O O O O O O O Sr Ca O O Ca O Sr O O Sr Sr O Sr Sr O O", "tags": "1000001001111010101000100000111111001100000110100011111111101111011010001222122122122221111112211121212112121222112111222112211122122121112212211111111111111111", "positions_angstrom": [[6.31, 6.614, 16.676], [4.351, 6.326, 8.853], [2.448, 8.462, 8.005], [2.838, 4.144, 6.164], [7.627, 9.33, 5.307], [5.653, 1.527, 7.754], [5.053, 0.897, 9.12], [7.677, 0.293, 6.001], [6.146, 0.677, 6.435], [4.182, 6.183, 10.47], [7.667, 4.053, 13.766], [6.118, 5.687, 12.53], [1.989, 10.477, 13.191], [7.079, 5.138, 6.107], [7.168, 8.226, 11.62], [1.261, 4.443, 6.414], [2.088, 4.052, 10.696], [0.442, 7.311, 6.355], [5.023, 9.142, 10.422], [1.574, 8.473, 6.621], [0.241, 3.421, 5.613], [9.214, 2.897, 5.93], [9.946, 1.392, 15.717], [8.537, 1.519, 5.27], [8.112, 7.9, 5.937], [5.745, 7.101, 8.695], [7.882, 7.853, 7.558], [10.353, 6.924, 7.806], [10.125, 3.489, 10.177], [8.694, 6.079, 12.227], [0.152, 7.31, 9.359], [8.382, 7.25, 11.189], [7.579, 5.59, 13.381], [0.601, 5.965, 10.108], [7.291, 6.694, 8.547], [4.309, 4.074, 6.843], [8.104, 6.709, 14.47], [5.657, 8.861, 11.912], [3.362, 9.729, 8.353], [4.557, 2.524, 7.155], [8.149, 4.062, 5.545], [8.451, 0.153, 7.419], [8.473, 1.536, 8.287], [9.728, 8.034, 10.562], [4.104, 10.252, 9.705], [7.405, 5.312, 7.699], [1.423, 8.346, 9.311], [3.285, 7.091, 7.919], [7.002, 2.208, 8.357], [9.685, 7.836, 5.502], [2.219, 1.011, 11.985], [9.839, 2.048, 10.924], [8.025, 6.38, 9.886], [5.581, 7.932, 16.195], [10.155, 5.385, 15.537], [9.686, 6.879, 15.029], [2.436, 3.874, 12.31], [9.074, 1.186, 9.749], [0.394, 7.463, 14.03], [4.376, 4.826, 8.278], [4.638, 6.122, 12.044], [4.555, 7.705, 12.515], [3.513, 5.122, 12.701], [0.848, 4.403, 9.684], [0.984, 4.418, 8.034], [3.01, 0.203, 10.786], [0.803, 1.406, 11.279], [9.368, 2.627, 7.527], [9.581, 8.089, 16.116], [7.318, 6.586, 5.372], [1.026, 5.926, 5.777], [5.529, 4.662, 5.917], [1.026, 9.973, 19.666], [3.773, 6.427, 21.907], [6.26, 1.181, 23.666], [3.773, 9.926, 21.909], [6.606, 2.93, 19.625], [6.302, 6.427, 21.709], [1.055, 6.423, 21.73], [7.576, 4.676, 19.451], [6.259, 4.678, 23.664], [3.46, 1.173, 23.727], [5.212, 1.172, 20.05], [8.7, 8.175, 23.73], [1.014, 4.674, 23.686], [6.26, 8.184, 23.659], [9.029, 2.92, 21.915], [3.128, 2.357, 12.328], [6.551, 9.98, 19.428], [3.882, 8.046, 17.933], [5.153, 8.076, 19.943], [2.346, 4.729, 19.899], [5.61, 1.976, 14.889], [6.302, 9.934, 21.705], [2.312, 6.424, 23.31], [10.434, 9.998, 17.952], [1.227, 6.463, 19.561], [5.834, 3.398, 16.149], [10.147, 1.172, 22.21], [9.018, 1.298, 17.508], [7.553, 9.925, 23.294], [2.683, 6.255, 17.945], [1.056, 9.925, 21.729], [5.203, 2.872, 18.08], [7.659, 2.808, 17.074], [2.311, 2.923, 23.309], [5.097, 4.678, 20.069], [10.144, 4.672, 22.212], [7.702, 8.208, 19.695], [7.552, 6.425, 23.297], [2.311, 9.924, 23.31], [9.029, 9.923, 21.913], [10.371, 8.239, 20.08], [10.434, 1.21, 20.146], [6.304, 2.923, 21.707], [1.038, 2.985, 19.642], [2.348, 8.414, 19.237], [2.442, 0.876, 19.667], [7.552, 2.921, 23.296], [3.46, 8.174, 23.726], [4.891, 4.677, 22.19], [3.766, 4.602, 18.464], [6.574, 6.478, 19.642], [1.057, 2.918, 21.728], [3.775, 2.926, 21.911], [9.15, 8.284, 18.152], [3.832, 1.204, 18.36], [3.866, 4.23, 16.311], [4.89, 8.178, 22.188], [4.892, 1.176, 22.19], [5.256, 6.236, 17.989], [1.016, 8.176, 23.687], [8.698, 4.671, 23.728], [10.379, 6.604, 18.157], [10.145, 8.174, 22.212], [10.392, 4.661, 20.067], [7.713, 1.306, 19.421], [7.653, 6.746, 17.609], [1.016, 1.176, 23.687], [8.702, 1.171, 23.728], [6.366, 5.299, 15.767], [9.03, 6.424, 21.918], [3.459, 4.676, 23.725], [4.94, 9.942, 18.064], [1.792, 2.671, 16.019], [9.676, 3.216, 14.163], [3.015, 0.777, 16.582], [7.84, 9.95, 17.763], [9.144, 4.762, 17.774], [2.922, 8.383, 16.238], [4.79, 10.059, 15.285], [2.589, 2.935, 18.248], [5.713, 10.119, 12.856], [2.245, 6.116, 15.5], [0.923, 9.744, 15.646], [1.334, 3.877, 13.464], [6.521, 2.003, 12.722], [1.508, 8.35, 12.147], [8.944, 2.132, 12.227], [10.374, 2.79, 17.979]]}, "structure_after_r2SCAN": {"cell_angstrom": [10.5, 10.5, 29.0], "elements": "Si Si Si O O Si O Si O O O O O Si O Si O Si O O O Si O O Si O O O O O Si Si Si O Si Si O Si O O O O Si O Si O O O O O Si Si O O O Si Si O O O Si O O Si O O O O O O O O Hf O O O Hf O O O O O O O O O O O Hf Hf O O O O Hf O Hf Hf Hf Hf Hf O O O O Hf O Hf O Hf Hf O O O O Hf O O Hf O Hf Hf Hf O O Hf Hf O Hf Hf O O O O Hf O O O O O O O O O Sr Ca O O Ca O Sr O O Sr Sr O Sr Sr O O", "tags": "1000001001111010101000100000111111001100000110100011111111101111011010001222122122122221111112211121212112121222112111222112211122122121112212211111111111111111", "positions_angstrom": [[6.343, 7.122, 16.162], [4.351, 6.326, 8.853], [2.448, 8.462, 8.005], [2.838, 4.144, 6.164], [7.627, 9.33, 5.307], [5.653, 1.527, 7.754], [5.081, 0.896, 9.108], [7.677, 0.293, 6.001], [6.146, 0.677, 6.435], [4.077, 6.28, 10.438], [7.416, 4.192, 13.921], [5.999, 5.718, 12.408], [2.147, 10.626, 13.109], [7.079, 5.138, 6.107], [7.14, 8.209, 11.546], [1.261, 4.443, 6.414], [2.151, 4.082, 10.559], [0.442, 7.311, 6.355], [4.977, 9.116, 10.349], [1.574, 8.473, 6.621], [0.241, 3.421, 5.613], [9.214, 2.897, 5.93], [9.879, 1.752, 15.371], [8.537, 1.519, 5.27], [8.112, 7.9, 5.937], [5.745, 7.101, 8.695], [7.882, 7.853, 7.558], [10.353, 6.924, 7.806], [10.13, 3.535, 10.132], [8.499, 5.956, 12.28], [0.116, 7.32, 9.373], [8.352, 7.16, 11.24], [7.272, 5.794, 13.572], [0.611, 5.985, 10.096], [7.291, 6.694, 8.547], [4.309, 4.074, 6.843], [8.024, 7.159, 14.231], [5.679, 8.914, 11.827], [3.362, 9.729, 8.353], [4.557, 2.524, 7.155], [8.149, 4.062, 5.545], [8.451, 0.153, 7.419], [8.473, 1.536, 8.287], [9.69, 7.989, 10.581], [4.108, 10.275, 9.68], [7.405, 5.312, 7.699], [1.395, 8.364, 9.292], [3.285, 7.091, 7.919], [7.002, 2.208, 8.357], [9.685, 7.836, 5.502], [2.261, 1.16, 11.906], [9.84, 2.12, 10.899], [8.038, 6.352, 9.871], [5.65, 8.489, 15.819], [10.05, 5.734, 15.172], [9.634, 7.243, 14.679], [2.408, 3.999, 12.189], [9.09, 1.211, 9.74], [0.324, 7.717, 13.625], [4.376, 4.826, 8.278], [4.551, 6.24, 12.006], [4.535, 7.823, 12.476], [3.373, 5.295, 12.634], [0.854, 4.441, 9.658], [0.984, 4.418, 8.034], [3.012, 0.335, 10.694], [0.798, 1.464, 11.254], [9.368, 2.627, 7.527], [9.614, 8.5, 15.704], [7.318, 6.586, 5.372], [1.026, 5.926, 5.777], [5.529, 4.662, 5.917], [1.056, 10.416, 19.193], [3.756, 6.862, 21.404], [6.243, 1.616, 23.163], [3.756, 10.361, 21.406], [6.613, 3.352, 19.114], [6.286, 6.862, 21.206], [1.038, 6.858, 21.227], [7.595, 5.107, 19.047], [6.242, 5.113, 23.16], [3.444, 1.608, 23.224], [5.204, 1.612, 19.557], [8.683, 8.61, 23.226], [0.998, 5.108, 23.183], [6.243, 8.618, 23.156], [9.012, 3.355, 21.412], [3.148, 2.508, 12.25], [6.533, 10.392, 18.951], [3.915, 8.462, 17.489], [5.124, 8.462, 19.403], [2.374, 5.143, 19.423], [5.503, 2.257, 14.633], [6.285, 10.369, 21.202], [2.295, 6.859, 22.807], [10.418, 10.424, 17.512], [1.254, 6.882, 19.096], [5.896, 3.806, 15.653], [10.13, 1.607, 21.706], [9.067, 1.694, 17.215], [7.536, 10.36, 22.791], [2.733, 6.691, 17.528], [1.04, 10.36, 21.226], [5.205, 3.293, 17.587], [7.651, 3.283, 16.764], [2.294, 3.358, 22.806], [5.111, 5.12, 19.56], [10.127, 5.107, 21.709], [7.679, 8.592, 19.212], [7.536, 6.86, 22.793], [2.295, 10.359, 22.807], [9.012, 10.358, 21.41], [10.371, 8.677, 19.58], [10.385, 1.645, 19.594], [6.287, 3.358, 21.204], [1.085, 3.413, 19.16], [2.357, 8.886, 18.735], [2.424, 1.378, 19.241], [7.535, 3.356, 22.792], [3.443, 8.609, 23.223], [4.874, 5.112, 21.687], [3.801, 5.014, 17.974], [6.569, 6.861, 19.151], [1.04, 3.353, 21.224], [3.758, 3.36, 21.408], [9.16, 8.701, 17.728], [3.824, 1.645, 17.916], [3.924, 4.652, 15.82], [4.873, 8.613, 21.685], [4.875, 1.611, 21.686], [5.308, 6.604, 17.416], [0.999, 8.61, 23.184], [8.682, 5.106, 23.224], [10.444, 7.034, 17.666], [10.128, 8.609, 21.709], [10.413, 5.103, 19.556], [7.696, 1.704, 19.0], [7.688, 7.102, 17.093], [0.999, 1.611, 23.184], [8.685, 1.606, 23.225], [6.206, 5.912, 15.038], [9.013, 6.859, 21.414], [3.442, 5.111, 23.222], [4.914, 10.388, 17.604], [1.741, 3.022, 15.612], [9.558, 3.586, 13.988], [2.877, 1.114, 16.23], [7.853, 10.363, 17.343], [9.194, 5.172, 17.437], [2.929, 8.719, 15.767], [4.593, 10.436, 14.885], [2.618, 3.373, 17.759], [5.742, 10.273, 12.612], [2.162, 6.49, 15.192], [0.901, 10.134, 15.292], [1.216, 3.985, 13.226], [6.544, 2.14, 12.547], [1.62, 8.541, 11.955], [8.914, 2.291, 12.16], [10.437, 3.244, 17.492]]}, "run_times": ["melt and quench of 2 cells with the learned potential PET-MAD, 64 runs (160 atoms): 2,532 to 5,174 s each on 4 vCPUs (AMD EPYC, Intel Xeon).", "r²SCAN relaxation, 127 runs (160 atoms): 103 to 1,049 s each on 16 vCPUs (AMD EPYC, Intel Xeon).", "HSE06 single point, 4 runs (160 atoms): 415 to 643 s each on 16 vCPUs (AMD EPYC)."]}